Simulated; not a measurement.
{"formula": "K2Sn2O3", "space_group": "R-3m", "property": "elastic stiffness", "method": {"name": "r²SCAN, from the stresses under strains of about 1% with the atoms relaxed, at 0 K", "program": "dft", "known_error": "In our tests of r²SCAN on semiconductors and insulators without moments, the bulk modulus was typically 6% from the measured one (167 crystals), and the shear modulus 4%, mostly too high (57)."}, "notes": ["The constants are the independent ones, in Voigt's notation, with x along a and y in the plane of a and b.", "The first three moduli are a polycrystal's, as Hill's means of Reuss's and Voigt's bounds, and they give the sound speeds and the Debye temperature. The hydrostatic bulk modulus is a single crystal's, in the limit of zero pressure. The minimum conductivity is Cahill's estimate of what vibrations alone would carry in the same solid fully disordered, at high temperature, and isn't the crystal's.", "An elastically stable crystal can still have unstable vibrations.", "The values leave out spin–orbit coupling.", "The remaining notes are on the crystal's structure and ground state.", "The gap in r²SCAN is typically 20 to 30% too narrow, by our tests.", "With spin–orbit coupling a gap in r²SCAN is usually too narrow, so it needn't be nearer the real one than the gap without."], "caution": "The crystal's structure or ground state is in some doubt; see the notes after the results.", "structure": {"cell": {"a": 6.014, "c": 14.265}, "sites": [["K", "3a", 0, 0, 0], ["K", "3b", 0, 0, 0.5], ["Sn", "6c", 0, 0, 0.2416], ["O", "9d", 0.5, 0, 0.5]], "relaxed_in": "r²SCAN", "starting_structure": "a measured one from the Crystallography Open Database"}, "values": {"bulk_modulus_GPa": 32.8, "shear_modulus_GPa": 24.4, "young_modulus_GPa": 58.7, "poisson_ratio": 0.2, "elastically_stable": true, "elastic_constants_GPa": {"C11": 92.4, "C12": 24.7, "C13": 5.9, "C33": 54.0, "C44": 15.3, "C14": -0.1}, "density_g_per_cm3": 4.05, "hydrostatic_bulk_modulus_GPa": 31.0, "bulk_modulus_bounds_GPa": [31.0, 34.6], "shear_modulus_bounds_GPa": [22.4, 26.4], "universal_anisotropy_index": 1.0, "bulk_over_shear_modulus": 1.35, "young_moduli_along_x_y_z_GPa": [85.4, 85.4, 53.4], "linear_compressibilities_along_x_y_z_per_TPa": [7.69, 7.69, 16.8], "longitudinal_sound_speed_km_per_s": 4.02, "transverse_sound_speed_km_per_s": 2.45, "mean_sound_speed_km_per_s": 2.71, "debye_temperature_K": 291, "minimum_lattice_thermal_conductivity_W_per_m_K": 0.65}, "measured": ["Measured: density 3.98 g/cm³ (rhombohedral)."], "ground_state": {"method": "r²SCAN", "program": "dft", "energy_above_hull_meV_per_atom": 5, "magnetic_order": "none"}, "notes_on_the_results": {"notes": ["The remaining notes are on the crystal's structure and ground state.", "The crystal lies 5 meV per atom above another structure of this formula, one from the Materials Project in space group I2_13."]}, "run_times": {"this_property": ["r²SCAN relaxation in a fixed cell for the elastic constants, 5 runs (7 atoms, 5×5×5 k-mesh): from 3 s (1 step) to 17 s (3 steps) on 4 vCPUs, summing to 49 s."]}}